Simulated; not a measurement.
{"formula": "Sr6CaZr(BO3)6", "space_group": "R-3", "property": "doping limits", "method": {"name": "r²SCAN supercells of the charged native defects, at one k-point, corrected for their size, and set against HSE06's band edges", "program": "VASP 6.6.1, with our DFT code for the band edges and the permittivity, and pydefect 0.10.1 for the correction", "known_error": "Where two crystals' limits differed by 0.75 eV or more, the one with the lower value had reached the higher measured carrier density in 26 of 26 p-type pairs, mostly against three oxides, and 36 of 47 n-type ones, and in wide gaps the limits can be too hopeful by 0.7 eV or more."}, "notes": ["A limit is the Fermi level at which the first of these native defects costs nothing, and says nothing of whether a dopant dissolves or is shallow.", "Aligned by the mean electrostatic potential, HSE06's valence-band top lies 0.84 eV below r²SCAN's, and its conduction-band bottom 0.39 eV above r²SCAN's, whose gap is 4.85 eV with the supercell's settings. HSE06 can make a gap this wide too narrow, and both limits too hopeful. In our tests the limits were up to 0.7 eV too hopeful in main-group oxides and nitrides, and the gaps fell shortest in salts, while those of titanates and a tantalate were about right. The chemical potentials are bounded by the crystal's competing phases, calculated in our DFT code with r²SCAN at 0 K, and by O₂ at 1000 K and 1 bar, with free energies from CODATA and the NIST-JANAF tables. Any lower form of its own formula is ignored.", "The remaining notes are on the crystal's structure and ground state.", "The gap in r²SCAN is typically 20 to 30% too narrow, by our tests."], "structure": {"cell": {"a": 12.298, "c": 9.349}, "sites": [["Sr", "18f", 0.0365, 0.4664, 0.3133], ["Ca", "3a", 0, 0, 0], ["Zr", "3b", 0, 0, 0.5], ["B", "18f", 0.0598, 0.1968, 0.2371], ["O", "18f", 0.006, 0.264, 0.1906], ["O", "18f", 0.0353, 0.8673, 0.1531], ["O", "18f", 0.0449, 0.1601, 0.3819]], "relaxed_in": "r²SCAN", "starting_structure": "a calculated one from the Materials Cloud three-dimensional crystals database, as copied in the data set Massive Atomic Diversity"}, "values": {"host_band_gap_eV": 6.08, "p_type_limit_above_valence_band_eV": 1.81, "n_type_limit_below_conduction_band_eV": 1.64, "growth_for_these_limits": "the best for each doping"}, "ground_state": {"method": "r²SCAN", "program": "our DFT code", "energy_above_hull_meV_per_atom": 0, "magnetic_order": "none"}, "notes_on_the_results": {"notes": ["The limits are from vacancies of Sr, Ca, Zr, B and O; the vacancy of a whole BO₃ ion; interstitial Sr, Ca, Zr, B and O; the antisites O on Sr, O on Ca, O on Zr, O on B, Sr on O, Ca on O, Zr on O, Zr on Sr, Zr on Ca, Zr on B, B on O, Sr on Zr, Ca on Zr and B on Zr. Net charges are in brackets, with any spin. With its electrons paired, each is taken at its usual charges, or, if it has none, at growing charges of both signs, up to one that is too great for it, and beyond 4 only as far as its ions' full charges lead. Unpaired electrons are tried where one of those states has a level for them. A listed state needn't be the defect's stable one anywhere in the gap, and at a high charge may include carriers that the host traps beside it. No molecular ion was calculated as an interstitial. The supercell has 128 atoms, and its images lie 12.3 Å apart. There, at one mean-value k-point, away from Γ, VASP relaxed 177 defect structures with PBEsol, and then, with r²SCAN, each defect's best at each charge that it held. A relaxation stops, often at its first step in the second functional, once it is predicted to gain under 4 meV more in the first or 8 meV in the second, and that gain is counted. One that runs out of steps may have up to 50 meV left. The size correction (after Kumagai and Oba) uses a static permittivity of 11.7 to 12.0 by axis.", "p-type limit: 1.81 eV, counted from the valence-band top into the gap. With the Fermi level there, Zr on Ca (2+) costs nothing. This is in the growth that favours p-type doping most, with chemical potentials, counted from the elements at 0 K, of −5.66 eV for Sr, −5.84 eV for Ca, −9.08 eV for Zr, −5.24 eV for B and −1.10 eV for O, in equilibrium with O₂ gas at 1000 K and 1 bar, solid Sr₃(BO₃)₂ from the Materials Project, solid SrCaB₂O₅ (structure by analogy) and solid Ca₃(BO₃)₂ from the Materials Project. The limit depends on how stable solid SrCaB₂O₅ really is, for which only a predicted structure was used.", "In that growth, with the Fermi level at the valence-band top, the formation energies, in the order in which the donors would pin it, are −3.62 eV for Zr on Ca (2+), −2.21 eV for the O vacancy (2+), −2.02 eV for Zr on Sr (2+), −2.11 eV for the BO₃ vacancy (3+), −1.57 eV for interstitial B (3+), −1.34 eV for Ca on O (4+), −1.21 eV for interstitial Zr (4+), −1.21 eV for Sr on O (4+), −0.29 eV for interstitial Ca (2+), 0.53 eV for interstitial Sr (2+), 1.52 eV for Zr on O (5+, spin 1/2), 1.87 eV for B on O (4+, spin 1/2), 1.07 eV for the BO₃ vacancy (2+, spin 1/2), 1.74 eV for interstitial Zr (3+, spin 1/2), 2.03 eV for Ca on O (3+, spin 1/2), 2.30 eV for Sr on O (3+, spin 1/2), 2.64 eV for B on O (3+), 3.99 eV for Zr on O (4+), 1.29 eV for Zr on Ca (+, spin 1/2), 1.34 eV for Zr on B (+), 2.17 eV for Zr on Sr (+, spin 1/2), 2.24 eV for the O vacancy (+, spin 1/2), 4.53 eV for O on Ca (2+, spin 1), 7.24 eV for Zr on O (3+, spin 1/2), 5.10 eV for Ca on O (2+), 5.50 eV for B on O (2+, spin 1/2), 5.83 eV for Sr on O (2+), 3.79 eV for O on B (+), 5.42 eV for interstitial Sr (+, spin 1/2), 10.96 eV for Zr on O (2+), 5.86 eV for O on Sr (+, spin 1/2), 6.65 eV for O on Zr (+, spin 3/2), 9.19 eV for B on O (+), 10.02 eV for Ca on O (+, spin 1/2), 10.73 eV for Sr on O (+, spin 1/2) and 14.76 eV for Zr on O (+, spin 1/2). For Zr on O (6+), a lower form of B on O (+) and B on O (5+) there is only a rough estimate from PBEsol, by which each would pin the Fermi level later. Zr on Ca (2+) has 6 O at 2.11 Å, where Ca had 6 O at 2.37 Å.", "n-type limit: 1.64 eV, counted from the conduction-band bottom into the gap. With the Fermi level there, Ca on Zr (2−) costs nothing. This is in the growth that favours n-type doping most, with chemical potentials, counted from the elements at 0 K, of −2.44 eV for Sr, −2.73 eV for Ca, −2.54 eV for Zr, −0.33 eV for B and −4.35 eV for O, in equilibrium with solid Sr₃(BO₃)₂ from the Materials Project, solid Sr₂Zr₇O₁₆ from the Materials Project, solid SrZr(BO₃)₂ from OQMD and solid ZrB₂ from the Materials Project. The limit depends on how stable solid SrZr(BO₃)₂ really is, for which only a predicted structure was used.", "In that growth, with the Fermi level at the conduction-band bottom, the formation energies, in the order in which the acceptors would pin it, are −3.27 eV for Ca on Zr (2−), −2.64 eV for Sr on Zr (2−), −4.66 eV for the Zr vacancy (4−), −2.15 eV for the Sr vacancy (2−), −1.40 eV for the Ca vacancy (2−), −2.42 eV for O on Sr (4−), −1.38 eV for the B vacancy (3−), −1.80 eV for O on Ca (4−), −0.74 eV for the Zr vacancy (3−, spin 1/2), −0.39 eV for interstitial O (2−), 0.47 eV for O on Sr (3−, spin 1/2), 0.70 eV for B on O (3−), 1.19 eV for O on Zr (4−), 0.32 eV for B on Zr (−), 1.36 eV for O on Ca (3−, spin 1/2), 1.55 eV for B on O (2−, spin 1/2), 1.67 eV for the B vacancy (2−, spin 1/2), 3.09 eV for O on B (3−), 6.73 eV for Zr on O (5−, spin 1/2), 4.49 eV for O on Zr (3−, spin 1/2), 3.52 eV for O on Sr (2−), 7.12 eV for Zr on O (4−), 1.94 eV for Sr on Zr (−, spin 1/2), 2.21 eV for Ca on Zr (−, spin 1/2), 4.52 eV for O on Ca (2−), 2.38 eV for interstitial O (−, spin 1/2), 7.41 eV for Zr on O (3−, spin 1/2), 2.55 eV for the Sr vacancy (−, spin 1/2), 5.83 eV for O on B (2−, spin 1/2), 3.01 eV for B on O (−), 3.26 eV for the Ca vacancy (−, spin 1/2), 7.42 eV for Ca on O (2−), 8.15 eV for Zr on O (2−), 8.39 eV for O on Zr (2−), 8.55 eV for Sr on O (2−), 7.49 eV for Ca on O (−, spin 1/2), 7.55 eV for O on Sr (−, spin 1/2), 7.90 eV for Sr on O (−, spin 1/2), 8.25 eV for O on Ca (−, spin 1/2), 8.87 eV for Zr on O (−, spin 1/2), 9.02 eV for O on B (−) and 12.78 eV for O on Zr (−, spin 1/2). Where a defect costs more at a greater charge, by these energies it never takes that charge with the Fermi level in the gap. For a lower form of interstitial O (2−), O on Zr (6−), a lower form of O on B (3−) and O on B (5−) there is only a rough estimate from PBEsol, by which each would pin the Fermi level later. Ca on Zr (2−) has 6 O at 2.29 Å, where Zr had 6 O at 2.08 Å.", "O on Sr (2+), O on Ca (4+), O on Ca (3+), O on Zr (2+), O on B (3+) and O on B (2+) are left out, since each doesn't hold that charge here, and takes electrons from the valence band or from distant atoms. Sr on O (4−), Sr on O (3−), Ca on O (4−) and Ca on O (3−) are left out, since each doesn't hold that charge here, and gives electrons to the conduction band or to distant atoms. Whether a defect holds a charge was tested only in PBEsol or r²SCAN, so a state that is left out might be held with the Fermi level between r²SCAN's band edge and HSE06's. One of the runs for each of O on Ca (2+, spin 1), Sr on O (4+), O on Sr (4−) and O on B (5−) gave no usable energy, so a cheaper form may have been missed. A hole or an electron in a wide orbital that is made of a band's own states is taken to move with that band's edge from r²SCAN to HSE06. The formation energies above include that change, which is 0.84 eV for O on Sr (+, spin 1/2), 0.78 eV for Sr on O (2−) and 0.84 eV for Ca on Zr (−, spin 1/2)."]}, "run_times": {"this_property": ["Our DFT code, r²SCAN single point (32 atoms, 3×3×3 k-mesh): 9 s on 4 vCPUs (Intel Xeon 6975P-C).", "Our DFT code, HSE06 single point with band energies (32 atoms, 3×3×3 k-mesh, bands at 1 k-point): 1.8 min on 16 vCPUs (AMD EPYC).", "Our DFT code, r²SCAN single point with band energies (32 atoms, 54 k-points, bands at 4 k-points): 10 s on 16 vCPUs (AMD EPYC).", "Our DFT code, r²SCAN DFPT Γ-point phonons, permittivity and Born charges with their ground state (32 atoms, 3×3×3 k-mesh, further k-points of its own for the field's response): 59 s on 16 vCPUs (AMD EPYC).", "pydefect, finite-size charge corrections, 254 runs: 2 to 5 s each on 4 vCPUs, summing to 11 min.", "Its runs, timed or not, include those on the perfect crystal, and any on an element, but not those behind its hull of competing phases."]}}